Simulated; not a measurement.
{"material": "amorphous SiO₂/largely crystalline HfO₂ with an oxide layer of Hg, at 10.9×10¹⁴ cations/cm²", "family": "thinner and thicker dipole layers between amorphous silica and largely crystalline hafnia", "design": {"dopant": "Hg", "codopant": null, "share": 50, "cations": 12}, "added_cations_1e14_per_cm2": {"Hg": 10.88}, "method": "Learned potentials made this structure. NEP89 quenched the two films, and PET-MAD relaxed them, and then, with every mass set to 25 u, melted the middle of the stack at 5000 K, held it at 3200 K for 4.5 ps, cooled it to 1400 K in 9 ps and then to 100 K, and relaxed it. r²SCAN at 500 eV (PAW, Γ point, dipole correction) then relaxed it for up to 12 steps, towards 0.12 eV/Å. Atoms tagged 0 stayed where the potentials put them, and those tagged 2 moved as one body. The undoped stacks' and crystalline oxides' values were calculated beforehand in the DFT code, with the same PAW files. A threshold shift is the vacuum step of a blank, which is the same stack with a layer of HfO₂, less this stack's. The blank's layer has as many cations as this one. What HSE06 adds to the blank is taken from a blank with eight. No cell was tested for whether bonds still join the silica to the hafnia.", "check_against_measurements": {"summary": "At these doses this method failed its check, on La, Al and Y. With 4 cations their shifts from the blank were 0.165 V off (root mean square), where predicting no shift gives 0.166, and with 12 they were 0.37 V off, against 0.29. From the stack with no layer, which wasn't the check's zero, they were 0.05 and 0.20 V off. At both doses the three came out in the measured order, and differences between them were 0.04 and 0.31 V off, against 0.26 and 0.47 for predicting none. The measured values were interpolated or scaled from other doses. The other elements, and the gap, thickness and energy, are unchecked.", "properties": {}}, "limits": "There is no silicon channel, gate metal or fixed charge, and the layer was put at the interface by hand. The potentials have no explicit long-range electrostatics. PET-MAD's energies favour large dipoles more than r²SCAN's do, so it probably exaggerates differences between layers. The slab's free faces can set its gap. The melt's height is fixed by an assumed volume for each oxide, which the added thickness mostly repeats.", "zero_of_the_shifts": "The blank only adds HfO₂ to HfO₂, which should shift nothing, yet its vacuum step lies 0.41 ± 0.05 V from that of the stack with no layer, for an unknown cause. So the zero of these shifts is unsure by about that much, and those from the blank were mostly more negative than the measured ones.", "failed": "Only 88 of the 128 cells gave a value, which is too few for a fair mean. Left out: 29 because the gap was under 0.2 eV; 9 because an atom of the melt reached an outer face; 2 because two atoms came too close in each of three melts.", "run_times": ["melt and quench of 2 cells with the learned potential PET-MAD, 64 runs (168 atoms): 2,185 to 7,542 s each on 4 vCPUs (AMD EPYC, Intel Xeon).", "r²SCAN relaxation, 117 runs (168 atoms): 182 to 1,627 s each on 16 vCPUs (AMD EPYC, Intel Xeon).", "HSE06 single point, 3 runs (168 atoms): 560 to 1,955 s each on 16 vCPUs (AMD EPYC, Intel Xeon)."]}